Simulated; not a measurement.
{"property": "binding energies and charge levels of a defect pair", "host": "wurtzite GaN", "formula": "GaN", "space_group": "P6_3mc", "defect": "As on a site of N next to Mg on a site of Ga", "symbol": "As_N–Mg_Ga", "method": "The defects' values and the gaps are calculated by DFT, and not measured. The main ones are the hybrid HSE06's, with r²SCAN's beside them where those were obtained. The program is the DFT code, a plane-wave PAW code, at 420 eV, with one mean-value k-point in each supercell. In every functional the cell is held at r²SCAN's lattice, and the host's sites and the distances between them are r²SCAN's. At each charge r²SCAN relaxed many starts in the small cell (sites, bonds made or broken, spins and random moves), and the best of those in the main cell. HSE06 then relaxed the best few at the charges that might be stable, with further starts where a carrier might settle on one atom. Charged cells have Kumagai and Oba's correction (Phys. Rev. B 89, 195205), by our own code, with the static permittivity. Band edges are the perfect crystal's in the same functional, a hybrid's from a coarse mesh plus r²SCAN's change to a fine one, and they aren't shifted to the measured gap. As a check of the size, r²SCAN's lowest structures were relaxed again in the large cell. There is no spin–orbit coupling, dispersion term or vibrational energy. Each run's spin is collinear and fixed. Open shells with no net spin were tried only on dangling bonds in a covalent crystal, or where some moments had turned over by themselves. Holes on separate anions were mostly tried only with parallel spins, so their net spin is undecided.", "known_error": "Against 60 measured levels of pairs, most of them in Si and none a deep one in an oxide, this method's HSE06 missed by 0.09 eV on average and by at most 0.42, so close levels or spins may be in the wrong order, and 14 of the 60 came out metastable or at or beyond a band's edge. Against 18 measured binding energies HSE06 missed by 0.21 eV on average and by at most 0.74, nearly always binding too strongly. Other functionals' values weren't checked against measurements. Levels in wide-gap oxides and nitrides are probably less sure, since they move with the share of exact exchange. The large cell moved about 95% of r²SCAN's levels and bindings by 0.09 eV or less, though it tends to move a layered host's further. Searching 61 defects again, with three times the random moves, found a lower state in HSE06 for 5 of them, by 0.2 to 0.5 eV, and at 7 of 183 stable charges.", "definitions": "The two parts are nearest neighbours of their kinds of site, except where an atom has left its site and joins them, and an interstitial lies beside its partner or on an atom beside it. A binding energy is the separate parts' energy less the pair's, so it's positive where they attract. At a fixed charge the parts share it in the cheapest way that their counted states allow, which may leave a hole (h⁺) or an electron (e⁻) to the crystal. At a given Fermi level each has its own stable charge, and electrons come and go at that level. A neutral defect is the lowest of its neutral state and its charged ones with their carriers given to the crystal, at the band's edge or self-trapped. Each charge has the lowest sites, shape and spin that were found for it, so a level may join states on unlike sites. Levels are thermodynamic. Stable charges, structures and unlabelled values are HSE06's. A level at or just beyond an edge is of a localised state, and may lie inside the real gap, above all where HSE06's is too narrow. Another functional's values are for the same charges, from its own valence band, and may lie outside its own gap. They're left out where no such state was obtained in it, or its lowest isn't counted. A state isn't counted if a carrier has over 30% of its weight spread on the far half of the atoms, so shallow, hydrogen-like levels are missing, and such a donor or acceptor shows as charged across the gap. Nor is one in which the host breaks down at an extreme charge, by joining its anions with more holes than the parts bring or by further atoms leaving their sites, though most that have a milder charge's shape do count, as do most pairs with v_O at +2. Such states weren't searched in full. A state's energy is its cell's less the perfect cell's, with its electrons exchanged at the valence band's top and no reservoir for its atoms. Its nearest atoms are in Å from its middle. An atom's moment is the spin in its share of the cell, which can be a neighbour's dangling bond's. A small v is a vacancy.", "notes_with_values_in_HSE06_unless_they_name_another_method": ["Some of these results are doubtful; see the notes after them."], "band_gap_eV": {"HSE06": 3.2, "r2SCAN": 2.35}, "binding_energies": {"at_fixed_charge": [{"reaction": "As_N(+1) + Mg_Ga(0) + 2 h⁺ → As_N–Mg_Ga(+3)", "binding_eV": {"HSE06": 1.9}}, {"reaction": "As_N(+1) + Mg_Ga(-1) → As_N–Mg_Ga(0)", "binding_eV": {"HSE06": 0.73, "r2SCAN": 0.61, "r2SCAN_in_the_large_cell": 0.62}}, {"reaction": "As_N(0) + Mg_Ga(-1) → As_N–Mg_Ga(-1)", "binding_eV": {"HSE06": -0.17, "r2SCAN": -0.19, "r2SCAN_in_the_large_cell": -0.18}}], "by_fermi_level_in_HSE06": [{"fermi_level": "the valence band's top", "reaction": "As_N(+1) + Mg_Ga(0) → As_N–Mg_Ga(+3) + 2 e⁻", "doubt": "Undecided, since in HSE06 it would move by +1.4 eV with the rearranged states that aren't counted.", "binding_eV": {"HSE06": 1.9}}, {"fermi_level": "mid-gap", "reaction": "As_N(0) + Mg_Ga(-1) → As_N–Mg_Ga(-1)", "binding_eV": {"HSE06": -0.17}}, {"fermi_level": "the conduction band's bottom", "reaction": "As_N(0) + Mg_Ga(-1) → As_N–Mg_Ga(-1)", "binding_eV": {"HSE06": -0.17}}], "between_neutral_defects_in_HSE06": {"binding_eV": {"HSE06": 1.01}, "with_their_carriers_in_the_crystal": []}, "further_apart_in_r2SCAN": {"charge": -1, "about": "Some pairings beyond nearest neighbours, on the nearest pair's kinds of site, each relaxed once at its spin, with no search. A negative energy means that it's bound more strongly.", "pairings": [{"sites_apart_Å": 3.23, "energy_above_the_nearest_pair_eV": {"r2SCAN": -0.44}}, {"sites_apart_Å": 3.73, "energy_above_the_nearest_pair_eV": {"r2SCAN": -0.26}}, {"sites_apart_Å": 3.74, "energy_above_the_nearest_pair_eV": {"r2SCAN": -0.23}}, {"sites_apart_Å": 3.74, "energy_above_the_nearest_pair_eV": {"r2SCAN": -0.22}}, {"sites_apart_Å": 4.54, "energy_above_the_nearest_pair_eV": {"r2SCAN": -0.18}}, {"sites_apart_Å": 4.54, "energy_above_the_nearest_pair_eV": {"r2SCAN": -0.17}}]}}, "stable_charges_in_HSE06": [3, 0, -1], "charge_transition_levels": [{"transition": "(+3/0)", "above_valence_band_eV": {"HSE06": 0.43, "r2SCAN": -0.17, "r2SCAN_in_the_large_cell": -0.17}, "below_conduction_band_in_HSE06_eV": 2.76}, {"transition": "(0/-1)", "above_valence_band_eV": {"HSE06": 1.31, "r2SCAN": 0.86, "r2SCAN_in_the_large_cell": 0.85}, "below_conduction_band_in_HSE06_eV": 1.89}], "levels_of_metastable_charges_between": [{"transition": "(+3/+2)", "above_valence_band_eV": {"HSE06": 0.58, "r2SCAN": -0.34}, "below_conduction_band_in_HSE06_eV": 2.62}, {"transition": "(+2/+1)", "above_valence_band_eV": {"HSE06": 0.29, "r2SCAN": -0.29}, "below_conduction_band_in_HSE06_eV": 2.91}, {"transition": "(+1/0)", "above_valence_band_eV": {"HSE06": 0.43, "r2SCAN": 0.1, "r2SCAN_in_the_large_cell": 0.09}, "below_conduction_band_in_HSE06_eV": 2.76}], "parts_alone": {"As_N": {"stable_charges_in_HSE06": [1, 0], "charge_transition_levels": [{"transition": "(+1/0)", "above_valence_band_eV": {"HSE06": 0.4, "r2SCAN": 0.06, "r2SCAN_in_the_large_cell": 0.05}, "below_conduction_band_in_HSE06_eV": 2.79}]}, "Mg_Ga": {"stable_charges_in_HSE06": [0, -1], "charge_transition_levels": [{"transition": "(0/-1)", "above_valence_band_eV": {"HSE06": 0.13}, "below_conduction_band_in_HSE06_eV": 3.07}]}}, "states": [{"method": "HSE06", "charge": 4, "stable_for_fermi_levels_eV": null, "net_spin_μB": 1, "structure": "One As lies between the sites, with 2 N at 1.91 Å, 1 Mg at 2.36 Å and 2 Ga at 2.71 Å. One Mg lies between the sites, with 4 N at 1.97 to 2.02 Å, 1 As at 2.36 Å and 3 Ga at 2.49 to 2.70 Å. A 4-fold site of Ga is empty, 1.07 Å from the As and 1.31 Å from the Mg. A 4-fold site of N is empty, 1.01 Å from the As and 3.26 Å from the Mg. The two empty sites are 1.95 Å apart. Those two atoms are 2.36 Å apart. Of the host's other atoms, these have drawn apart: Ga–N from 1.95 to 3.01 Å and Ga–N from 1.95 to 2.95 Å. Its largest moments, in μB, are 0.52 on As and 0.10 on N.", "energy_eV": {"HSE06": -2610.713}, "of_which_Kumagai_Oba_correction_eV": 2.708}, {"method": "HSE06", "charge": 3, "stable_for_fermi_levels_eV": [0.0, 0.43], "net_spin_μB": 0, "structure": "One As lies 0.91 Å from a 4-fold site of Ga, with 2 N at 1.98 to 2.02 Å, 1 Ga at 2.45 Å and 1 Mg at 2.48 Å. One Mg lies between the sites, with 6 N at 2.05 to 2.45 Å, 3 Ga at 2.36 to 2.64 Å and 1 As at 2.48 Å. A 4-fold site of N is empty, 1.19 Å from the As and 3.56 Å from the Mg. Those two atoms are 2.48 Å apart.", "energy_eV": {"HSE06": -2611.159}, "of_which_Kumagai_Oba_correction_eV": 1.604, "nearest_atoms": ["As -0.26 -0.45 -0.03", "Mg 1.55 1.12 0.63", "N 1.63 -0.69 -0.55", "N 0.22 0.13 1.85", "N 0.42 2.31 -0.60", "Ga -1.18 -2.71 0.19", "Ga -3.05 0.43 0.11", "N 1.87 2.95 1.92", "Ga -1.28 -0.62 -2.92", "Ga 1.94 3.33 -0.08", "N 3.40 0.26 1.92", "Ga 3.74 0.26 0.00", "N 3.44 2.09 -0.57", "Ga 0.21 2.15 2.66"], "next_state_found": {"method": "HSE06", "higher_by_eV": {"HSE06": 0.5}, "net_spin_μB": 0, "structure": "One As lies 0.86 Å from a 4-fold site of N, with 2 N at 2.00 Å, 1 Mg at 2.38 Å and 3 Ga at 2.58 to 2.65 Å. One Mg lies between the sites, with 4 N at 1.96 to 2.02 Å, 1 As at 2.38 Å and 3 Ga at 2.51 to 2.72 Å. A 4-fold site of Ga is empty, 1.17 Å from the As and 1.21 Å from the Mg. Those two atoms are 2.38 Å apart. Of the host's other atoms, these have drawn apart: Ga–N from 1.95 to 2.91 Å and Ga–N from 1.95 to 2.88 Å."}}, {"method": "HSE06", "charge": 2, "stable_for_fermi_levels_eV": null, "net_spin_μB": 1, "structure": "One As lies 0.73 Å from a 4-fold site of N, with 1 N at 1.94 Å, 2 Ga at 2.37 to 2.39 Å and 1 Mg at 2.55 Å. One Mg lies between the sites, with 3 N at 1.97 to 2.04 Å, 3 Ga at 2.53 to 2.73 Å and 1 As at 2.55 Å. A 4-fold site of Ga is empty, 1.40 Å from the As and 1.17 Å from the Mg. Those two atoms are 2.55 Å apart. Of the host's other atoms, these have drawn apart: Ga–N from 1.95 to 2.82 Å. Its largest moments, in μB, are 0.49 on As.", "energy_eV": {"HSE06": -2610.578}, "of_which_Kumagai_Oba_correction_eV": 0.739}, {"method": "HSE06", "charge": 1, "stable_for_fermi_levels_eV": null, "net_spin_μB": 0, "structure": "One As lies 0.53 Å from a 4-fold site of N, with 1 N at 2.10 Å, 3 Ga at 2.27 to 2.42 Å and 1 Mg at 2.48 Å. One Mg lies 0.94 Å from a 4-fold site of Ga, with 4 N at 1.97 to 2.22 Å, 1 As at 2.48 Å and 2 Ga at 2.61 to 2.62 Å. Those two atoms are 2.48 Å apart. Of the host's other atoms, these have drawn apart: Ga–N from 1.95 to 2.77 Å.", "energy_eV": {"HSE06": -2610.288}, "of_which_Kumagai_Oba_correction_eV": 0.227}, {"method": "HSE06", "charge": 0, "stable_for_fermi_levels_eV": [0.43, 1.31], "net_spin_μB": 1, "structure": "One As lies on a 4-fold site of N, with 3 Ga at 2.29 Å and 1 Mg at 2.52 Å. One Mg lies 0.68 Å from a 4-fold site of Ga, with 4 N at 1.99 to 2.45 Å and 1 As at 2.52 Å. Those two atoms are 2.52 Å apart. Its largest moments, in μB, are 0.52 on As.", "energy_eV": {"HSE06": -2609.855}, "of_which_Kumagai_Oba_correction_eV": 0, "nearest_atoms": ["As 0.00 0.00 1.26", "Mg 0.00 0.00 -1.26", "N 1.73 0.99 -1.29", "N -1.73 0.99 -1.29", "N 0.00 -1.99 -1.29", "Ga 0.00 -2.14 2.07", "Ga 1.86 1.06 2.07", "Ga -1.86 1.07 2.07", "N 0.00 0.00 -3.72"], "next_state_found": {"method": "HSE06", "higher_by_eV": {"HSE06": 0.16}, "net_spin_μB": 1, "structure": "One As lies on a 4-fold site of N, with 3 Ga at 2.28 to 2.29 Å and 1 Mg at 2.47 Å. One Mg lies 0.53 Å from a 4-fold site of Ga, with 3 N at 1.98 Å and 1 As at 2.47 Å. Those two atoms are 2.47 Å apart. Its largest moments, in μB, are 0.53 on As."}}, {"method": "HSE06", "charge": -1, "stable_for_fermi_levels_eV": [1.31, 3.2], "net_spin_μB": 0, "structure": "One As lies on a 4-fold site of N, with 3 Ga at 2.25 Å and 1 Mg at 2.38 Å. One Mg lies 0.60 Å from a 4-fold site of Ga, with 4 N at 2.02 to 2.58 Å and 1 As at 2.38 Å. Those two atoms are 2.38 Å apart.", "energy_eV": {"HSE06": -2608.548}, "of_which_Kumagai_Oba_correction_eV": 0.091, "nearest_atoms": ["As 0.00 0.00 1.19", "Mg 0.00 0.00 -1.19", "N -1.75 1.00 -1.35", "N 1.75 1.00 -1.35", "N 0.00 -2.01 -1.35", "Ga 1.79 1.03 2.09", "Ga -1.79 1.03 2.08", "Ga 0.00 -2.07 2.09", "N 0.00 0.00 -3.77"], "next_state_found": {"method": "HSE06", "higher_by_eV": {"HSE06": 0.18}, "net_spin_μB": 0, "structure": "One As lies on a 4-fold site of N, with 3 Ga at 2.25 Å and 1 Mg at 2.35 Å. One Mg lies 0.49 Å from a 4-fold site of Ga, with 3 N at 2.01 Å and 1 As at 2.35 Å. Those two atoms are 2.35 Å apart."}}], "search": {"charges_tried": [-3, -2, -1, 0, 1, 2, 3, 4, 5], "r2SCAN_relaxations_in_the_small_cell": 450, "r2SCAN_relaxations_in_the_main_cell": 50, "HSE06_relaxations": 43}, "host_crystal": {"lattice": "relaxed in r²SCAN", "primitive_cell_Å": ["3.1830 0.0000 0.0000", "-1.5915 2.7566 0.0000", "0.0000 0.0000 5.1833"], "atoms_Å": ["Ga 0.0000 1.8377 0.0001", "Ga 1.5915 0.9189 2.5917", "N 0.0000 1.8377 1.9530", "N 1.5915 0.9189 4.5447"], "static_permittivity_in_r2SCAN_xx_yy_zz": [9.6, 9.6, 10.6], "supercells": {"small": {"atoms": 72, "nearest_image_Å": 9.9}, "main": {"atoms": 156, "nearest_image_Å": 12.6, "matrix": [[3, -1, 1], [-2, -3, 2], [1, -2, -2]], "k_point": [0.23, 0.27, 0.25]}, "large": {"atoms": 312, "nearest_image_Å": 16.4}}}, "notes_on_the_results": {"notes_with_values_in_HSE06_unless_they_name_another_method": ["As_N–Mg_Ga(+3) has rearranged so that the As lies 0.91 Å from a site of Ga, so its binding and levels aren't those of a plain pair on nearest sites.", "In HSE06, for Fermi levels from 0.00 to 0.54 eV, the atoms of As_N–Mg_Ga are lowest at the charge +5, by up to 1.38 eV, with an atom on or near another's site. That is taken as another defect and isn't counted, so the charges that are given as stable there are only metastable. There: One As lies on a 4-fold site of Ga, with 3 N at 1.86 to 1.93 Å and 1 Mg at 2.67 Å. One Mg lies between the sites, with 6 N at 1.98 to 2.56 Å, 4 Ga at 2.41 to 2.58 Å and 1 As at 2.67 Å. A 4-fold site of N is empty, 1.68 Å from the As and 4.03 Å from the Mg. Those two atoms are 2.67 Å apart. Of the host's other atoms, these have drawn together: Ga–N from 3.23 to 2.22 Å and Ga–Ga from 3.18 to 2.63 Å. Of the host's other atoms, these have drawn apart: Ga–N from 1.95 to 3.09 Å."]}, "run_times": ["search of many r²SCAN relaxations, four at a time, in the small cell, 12 runs (72 atoms): 765 to 1,513 s each on 16 vCPUs (AMD EPYC, Intel Xeon).", "r²SCAN relaxation, in the main cell, 57 runs: 49 to 364 s each on 8 vCPUs (AMD EPYC, Intel Xeon).", "HSE06 band edges, in the primitive cell (4 atoms): 11 s on 32 vCPUs (AMD EPYC).", "r²SCAN band edges, in the primitive cell, 2 runs (4 atoms): 6 to 9 s each on 32 vCPUs (AMD EPYC).", "HSE06 relaxation, in the main cell, 44 runs: 6 to 37 s each on one H100.", "r²SCAN relaxation, in the large cell: 58 s on 32 vCPUs (AMD EPYC).", "r²SCAN relaxation, in the large cell, 4 runs: 6 to 10 s each on one H100."]}